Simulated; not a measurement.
{"formula": "Cd3PuO6", "space_group": "R-3", "property": "effective masses", "method": {"name": "r²SCAN without spin–orbit coupling or phonons, as the bare bands' conductivity masses, averaged over each edge's carriers at 300 K", "program": "The DFT code and BoltzTraP2 26.3.1"}, "notes": ["A carrier's mass is the harmonic mean over directions.", "The distance to the next band is the least at one k-point, among the states within 0.1 eV of the edge.", "A density-of-states mass is that of one band with both spins which would hold as many carriers.", "The moments are held in their order, which a real crystal may have lost at 300 K. Another order, even of nearly the same energy, can halve or double a heavy mass.", "In reality an actinide's 5f bands are much changed by spin–orbit coupling and by correlation, which are left out, so the figures for any edge that is made of them are only a rough guide.", "Coordinates of k are in the reciprocal axes of the conventional cell.", "The remaining notes are on the crystal's structure and ground state.", "A partly filled 5f shell has several states in r²SCAN, and a calculation can end in one that is up to 0.1 eV per atom above the lowest, with another gap and another ranking of the magnetic orders.", "r²SCAN puts the filled 5f levels of plutonium too high and the empty ones too low, so the real gap may be much wider than r²SCAN's, as it was by 1.5 to 2 eV in our tests of three dioxides.", "With spin–orbit coupling a gap in r²SCAN is usually too narrow, so it needn't be nearer the real one than the gap without.", "r²SCAN can choose the wrong magnetic order, or give one to a crystal that really has none."], "caution": "Some of these results are doubtful; see the notes after them.", "values": {"electron_mass_mₑ": 14, "electron_masses_by_direction_mₑ": {"in the ab plane": 14, "along c": 13}, "electron_density_of_states_mass_mₑ": 9.8, "effective_density_of_conduction_states_at_300_K_per_cm3": 7.7e+20, "conduction_bottom_at": "zone-boundary point k = (0.5, 0, 0.5)", "distance_to_the_next_conduction_band_of_its_spin_eV": 0.0, "distance_to_the_conduction_bottom_of_the_other_spin_eV": 0.21, "hole_mass_mₑ": 9.6, "hole_masses_by_direction_mₑ": {"in the ab plane": 10, "along c": 8.6}, "hole_density_of_states_mass_mₑ": 12, "effective_density_of_valence_states_at_300_K_per_cm3": 1e+21, "valence_top_at": "zone-boundary point k = (0.5, 0.5, 0)", "distance_to_the_next_valence_band_of_its_spin_eV": 0.0, "distance_to_the_valence_top_of_the_other_spin_eV": 0.65}, "structure": {"cell": {"a": 9.393, "c": 11.386}, "sites": [["Cd", "18f", 0.0349, 0.2595, 0.211], ["Pu", "3a", 0, 0, 0], ["Pu", "3b", 0, 0, 0.5], ["O", "18f", 0.0154, 0.1864, 0.8833], ["O", "18f", 0.0325, 0.192, 0.4017]], "relaxed_in": "r²SCAN", "starting_structure": "a calculated one from the Alexandria database"}, "ground_state": {"method": "r²SCAN", "program": "dft", "energy_above_hull_meV_per_atom": 23, "magnetic_order": "ferromagnetic"}, "notes_on_the_results": {"notes": ["The valence band comes within 0.02 eV of its top at the zone-boundary point k = (0.5, 0, 0.5) too.", "HSE06 puts a band edge in another valley, so the masses may differ from these.", "The gap of these bands, 1.04 eV, is well under HSE06's, 2.50, so their edges may be other states than the real ones, or have other shapes.", "The remaining notes are on the crystal's structure and ground state.", "Another structure of this formula, one built by analogy in space group P2_1/c, lies 6 meV per atom below the crystal.", "The ground state's moments on plutonium are the spins alone, without the orbital moments that spin–orbit coupling brings. The real moments on plutonium, and their order, may be quite different, or they may vanish."], "on_the_method": {"known_error": "We have no test on magnets or on bands as narrow as its electrons' and holes', whose masses depend strongly on the functional, and whose real carriers often hop as small polarons."}}, "run_times": {"this_property": ["r²SCAN single point with band energies, 6 runs (20 atoms, 128 k-points, spin-polarised): from 89 s (bands at 1 k-point) to 4.1 min (bands at 320 k-points) on 16 vCPUs (Intel Xeon), summing to 16 min.", "BoltzTraP2, band interpolation and Boltzmann transport (20 atoms, 11 bands, 412 irreducible k-points): 7 s on 4 vCPUs (Intel Xeon).", "Together these used 4.3 vCPU-hours."]}}